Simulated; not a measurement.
{"material": "amorphous SiO₂/largely crystalline HfO₂ with an oxide layer of 50% P and 50% Y", "family": "dipole layers between amorphous silica and largely crystalline hafnia", "design": {"dopant": "P", "codopant": "Y", "share": 50}, "added_cations_1e14_per_cm2": {"P": 3.63, "Y": 3.63}, "method": "Learned potentials made this structure. NEP89 quenched the two films, and PET-MAD relaxed them, and then, with every mass set to 25 u, melted the middle of the stack at 5000 K, held it at 3200 K for 4.5 ps, cooled it to 1400 K in 9 ps and then to 100 K, and relaxed it. r²SCAN at 500 eV (PAW, Γ point, dipole correction) then relaxed it for up to 12 steps, towards 0.12 eV/Å. Atoms tagged 0 stayed where the potentials put them, and those tagged 2 moved as one body. A threshold shift is the vacuum step of a blank, which is the same stack with a layer of HfO₂, less this stack's. In trials with P alone, no chain of bonds joined the silica to the hafnia in 3 of 16 cells. The shift of such a cell is that of two separate faces with the oxide between them, and not of a bonded gate stack.", "check_against_measurements": "This method missed its check: for six elements, differences between mean shifts were 0.32 V off, where 0.25 was allowed and predicting no change gives 0.44. That supports a large change's direction, and not its size. The other quantities are unchecked. No measured shift was compared for P. Measured with Y alone, in other stacks: −0.14 V for 0.1 nm of its oxide, and −0.22 V for 0.7 nm (Zheng et al., IEEE Transactions on Electron Devices, 2022).", "limits": "There is no silicon channel, gate metal or fixed charge, and the layer was put at the interface by hand. The potentials have no explicit long-range electrostatics. PET-MAD's energies favour large dipoles more than r²SCAN's do, so it probably exaggerates differences between layers. The slab's free faces can set its gap.", "note": "This is one small glass. Its step scatters by about 0.8 V from glass to glass, so only the mean of many is a prediction. A state's shares are as the DFT code divides it among the atoms, and another division would give other shares.", "caution": "Some of these results are doubtful; see the notes after them.", "zero_of_the_shifts": "The blank only adds HfO₂ to HfO₂, which should shift nothing, yet its vacuum step lies 0.26 ± 0.05 V from that of the stack with no layer, for an unknown cause. So the zero of these shifts is unsure by about that much, and those from the blank were mostly more negative than the measured ones.", "threshold_shift_of_all_cells_V": {"mean": -0.352, "standard_error": 0.103, "cells": 126, "mean_from_the_stack_with_no_layer": -0.091}, "r2SCAN": {"vacuum_step_hafnia_less_silica_eV": -1.799, "slab_gap_eV": 3.797, "highest_filled_state_shares": {"O": 0.95, "Si": 0.05, "Hf": 0.0, "Y": 0.0, "P": 0.0}, "lowest_empty_state_shares": {"O": 0.38, "Si": 0.0, "Hf": 0.62, "Y": 0.0, "P": 0.0}, "threshold_shift_V": 0.43, "largest_force_left_eV_per_angstrom": 0.1, "dopants": {"P": {"effective_coordination_number": 3.93, "oxygen_bond_angstrom": 1.531, "share_of_its_oxygens_on_Si": 0.2, "share_of_its_oxygens_on_Hf": 0.47}, "Y": {"effective_coordination_number": 5.01, "oxygen_bond_angstrom": 2.225, "share_of_its_oxygens_on_Si": 0.32, "share_of_its_oxygens_on_Hf": 0.47}}, "Si_O_Si_bridges": 45, "oxygens_on_one_Si": 7, "O_O_bonds": 0}, "structure_from_the_learned_potentials": {"cell_angstrom": [10.5, 10.5, 30.0], "elements": "O O Si O O O O Si Si O O Si O O O Si O O Si Si Si O O Si O O O Si O O Si Si O O O O O Si Si O O O Si Si O O Si O O Si O O O O O O O O O Si O Si Si O O O O Si Si O O Si Hf O O O Hf Hf O O O Hf O Hf O Hf Hf O O Hf Hf O O O O Hf O O O O Hf Hf O Hf Hf O O O O O O O O O Hf Hf Hf Hf O O O O O Hf O O Hf O O O O Hf O O O Hf Hf O O O Hf O O O O O O O Y O O P Y O O O P O O O P Y O O O Y O P", "tags": "100010111010110001101101111100110011101101010001000101011110010100001000112212121111212222222122211212122112112211121222122111111112122211221221111111111111111111111111", "positions_angstrom": [[9.916, 2.214, 11.302], [0.514, 7.755, 8.209], [7.578, 5.099, 6.248], [5.448, 2.96, 7.602], [10.249, 10.115, 11.231], [6.96, 9.418, 6.031], [8.582, 8.099, 11.234], [8.144, 4.638, 12.816], [2.806, 0.42, 9.712], [1.35, 4.02, 5.664], [3.268, 10.128, 11.134], [0.034, 3.964, 6.648], [1.397, 1.142, 10.142], [5.032, 0.097, 13.081], [3.249, 5.728, 5.894], [6.077, 6.374, 8.502], [7.47, 6.648, 5.674], [9.677, 6.258, 9.73], [10.256, 0.981, 10.289], [3.808, 7.034, 6.658], [5.564, 3.599, 11.313], [7.134, 4.127, 11.713], [5.039, 7.69, 5.829], [10.196, 2.481, 12.908], [0.66, 7.391, 11.558], [7.925, 0.204, 10.843], [5.021, 2.713, 12.588], [4.946, 6.675, 11.344], [6.71, 7.757, 7.935], [0.316, 5.029, 7.839], [6.611, 0.716, 9.981], [4.829, 9.669, 11.779], [4.504, 6.445, 8.032], [2.979, 3.756, 7.735], [8.986, 3.394, 13.472], [5.569, 10.066, 10.429], [9.214, 5.72, 12.262], [4.164, 3.02, 8.559], [9.611, 6.871, 11.208], [8.566, 9.652, 13.326], [4.05, 3.232, 5.411], [1.719, 5.755, 9.854], [5.555, 2.891, 5.996], [8.711, 9.622, 11.753], [9.461, 0.794, 8.842], [3.743, 1.508, 8.967], [9.966, 0.881, 7.312], [6.29, 2.203, 10.416], [0.534, 10.145, 7.0], [2.902, 4.169, 6.144], [2.411, 9.718, 8.739], [6.004, 6.53, 10.097], [6.595, 4.036, 5.484], [9.006, 6.807, 15.651], [0.008, 2.388, 7.036], [4.708, 1.885, 15.167], [5.26, 8.128, 12.126], [4.964, 5.213, 11.989], [3.388, 7.141, 11.036], [0.559, 6.25, 8.85], [9.084, 4.483, 6.082], [4.391, 1.592, 13.577], [1.488, 8.949, 7.654], [4.536, 3.823, 9.948], [8.576, 0.774, 6.502], [6.12, 1.372, 5.821], [6.996, 5.216, 7.783], [7.029, 0.372, 6.757], [1.983, 6.455, 11.296], [2.605, 8.134, 6.768], [6.599, 0.377, 8.381], [6.583, 7.89, 6.31], [8.328, 2.965, 16.913], [2.784, 9.09, 20.956], [6.386, 5.558, 24.581], [1.468, 0.31, 22.775], [3.908, 3.636, 20.374], [2.578, 9.057, 23.057], [8.29, 3.714, 18.882], [9.244, 3.809, 22.576], [5.163, 2.04, 20.882], [10.095, 7.564, 17.373], [7.982, 2.103, 20.978], [9.55, 3.872, 20.52], [3.944, 2.06, 24.545], [4.867, 7.463, 17.169], [10.492, 0.307, 24.162], [3.998, 0.311, 22.581], [9.193, 2.06, 24.536], [2.581, 2.06, 23.066], [7.828, 5.558, 23.053], [9.191, 5.563, 24.532], [6.388, 9.053, 24.581], [2.685, 2.072, 20.943], [1.135, 2.058, 24.589], [5.243, 0.305, 24.166], [3.995, 3.807, 22.582], [0.507, 7.861, 19.283], [3.038, 0.139, 18.666], [6.714, 3.806, 22.774], [2.372, 7.327, 20.092], [5.242, 7.305, 24.159], [0.803, 5.944, 17.158], [5.242, 3.806, 24.167], [7.83, 2.057, 23.059], [8.029, 5.592, 20.846], [2.922, 5.479, 20.805], [1.465, 3.808, 22.776], [4.133, 2.757, 18.512], [5.857, 4.268, 19.884], [9.242, 7.307, 22.57], [6.714, 0.307, 22.772], [0.161, 5.497, 20.539], [6.36, 7.515, 18.796], [6.48, 2.233, 19.415], [10.49, 3.808, 24.164], [7.152, 9.402, 18.484], [2.578, 5.56, 23.059], [1.134, 5.561, 24.583], [9.246, 0.312, 22.574], [8.775, 6.605, 18.58], [3.992, 7.306, 22.575], [6.387, 2.054, 24.585], [3.801, 0.436, 20.377], [10.488, 2.143, 20.182], [6.393, 2.563, 17.356], [9.256, 0.654, 20.425], [5.706, 0.23, 19.256], [8.154, 0.824, 18.785], [5.233, 5.495, 17.512], [5.729, 9.332, 17.033], [10.49, 7.308, 24.156], [8.493, 9.091, 20.453], [1.461, 7.308, 22.764], [3.945, 9.056, 24.532], [7.828, 9.057, 23.051], [6.919, 5.525, 18.766], [0.822, 8.77, 16.177], [6.712, 7.307, 22.764], [1.136, 9.055, 24.581], [9.42, 7.086, 20.445], [9.194, 9.059, 24.527], [3.943, 5.561, 24.537], [2.828, 1.407, 13.311], [1.918, 8.732, 14.002], [10.486, 1.109, 13.693], [3.2, 7.686, 15.916], [2.065, 5.562, 12.661], [9.384, 10.158, 15.208], [8.586, 1.401, 15.892], [0.975, 5.027, 14.871], [0.962, 4.615, 16.445], [1.614, 10.396, 12.698], [2.874, 10.17, 15.824], [3.23, 4.118, 14.353], [6.473, 7.025, 15.722], [2.262, 8.832, 15.496], [2.236, 3.947, 16.85], [3.505, 7.482, 18.613], [8.755, 9.107, 17.228], [7.652, 6.115, 15.503], [4.399, 3.732, 16.468], [1.076, 3.4, 13.012], [7.614, 4.944, 16.564], [7.468, 5.389, 14.133], [4.39, 0.597, 17.141], [10.245, 3.726, 16.623], [1.936, 4.462, 13.731]]}, "structure_after_r2SCAN": {"cell_angstrom": [10.5, 10.5, 30.0], "elements": "O O Si O O O O Si Si O O Si O O O Si O O Si Si Si O O Si O O O Si O O Si Si O O O O O Si Si O O O Si Si O O Si O O Si O O O O O O O O O Si O Si Si O O O O Si Si O O Si Hf O O O Hf Hf O O O Hf O Hf O Hf Hf O O Hf Hf O O O O Hf O O O O Hf Hf O Hf Hf O O O O O O O O O Hf Hf Hf Hf O O O O O Hf O O Hf O O O O Hf O O O Hf Hf O O O Hf O O O O O O O Y O O P Y O O O P O O O P Y O O O Y O P", "tags": "100010111010110001101101111100110011101101010001000101011110010100001000112212121111212222222122211212122112112211121222122111111112122211221221111111111111111111111111", "positions_angstrom": [[9.833, 2.316, 11.184], [0.514, 7.755, 8.209], [7.578, 5.099, 6.248], [5.448, 2.96, 7.602], [10.201, 10.217, 11.261], [6.96, 9.418, 6.031], [8.542, 8.197, 11.036], [8.011, 4.8, 12.58], [2.774, 0.434, 9.707], [1.35, 4.02, 5.664], [3.185, 10.115, 11.123], [0.034, 3.964, 6.648], [1.369, 1.176, 10.112], [4.868, 0.158, 13.032], [3.249, 5.728, 5.894], [6.077, 6.374, 8.502], [7.47, 6.648, 5.674], [9.624, 6.237, 9.642], [10.236, 1.039, 10.262], [3.808, 7.034, 6.658], [5.528, 3.674, 11.238], [7.089, 4.289, 11.404], [5.039, 7.69, 5.829], [10.013, 2.64, 12.78], [0.6, 7.504, 11.325], [7.876, 0.3, 10.797], [5.165, 2.827, 12.615], [4.891, 6.723, 11.311], [6.71, 7.757, 7.935], [0.316, 5.029, 7.839], [6.542, 0.749, 9.959], [4.733, 9.685, 11.749], [4.504, 6.445, 8.032], [2.979, 3.756, 7.735], [8.778, 3.544, 13.304], [5.516, 10.09, 10.429], [9.155, 5.86, 12.167], [4.164, 3.02, 8.559], [9.56, 6.963, 11.062], [8.382, 9.659, 13.201], [4.05, 3.232, 5.411], [1.708, 5.733, 9.845], [5.555, 2.891, 5.996], [8.646, 9.681, 11.649], [9.461, 0.794, 8.842], [3.743, 1.508, 8.967], [9.966, 0.881, 7.312], [6.181, 2.224, 10.379], [0.534, 10.145, 7.0], [2.902, 4.169, 6.144], [2.411, 9.718, 8.739], [5.978, 6.585, 10.093], [6.595, 4.036, 5.484], [8.569, 6.957, 15.336], [0.008, 2.388, 7.036], [4.328, 1.889, 14.999], [5.186, 8.16, 12.133], [4.87, 5.259, 11.946], [3.351, 7.222, 10.95], [0.559, 6.25, 8.85], [9.084, 4.483, 6.082], [4.289, 1.709, 13.378], [1.488, 8.949, 7.654], [4.488, 3.874, 9.916], [8.576, 0.774, 6.502], [6.12, 1.372, 5.821], [6.996, 5.216, 7.783], [7.029, 0.372, 6.757], [1.931, 6.572, 11.21], [2.605, 8.134, 6.768], [6.599, 0.377, 8.381], [6.583, 7.89, 6.31], [7.875, 3.146, 16.549], [2.143, 9.203, 20.542], [5.672, 5.652, 24.151], [0.753, 0.404, 22.345], [3.314, 3.706, 20.008], [1.864, 9.151, 22.627], [7.792, 3.871, 18.509], [8.529, 3.902, 22.147], [4.536, 2.114, 20.541], [9.566, 7.675, 17.054], [7.338, 2.2, 20.561], [8.968, 3.954, 20.148], [3.229, 2.154, 24.116], [4.394, 7.514, 16.813], [9.777, 0.4, 23.733], [3.283, 0.404, 22.151], [8.478, 2.153, 24.107], [1.866, 2.154, 22.636], [7.114, 5.651, 22.624], [8.476, 5.656, 24.103], [5.673, 9.147, 24.152], [2.026, 2.175, 20.497], [0.42, 2.152, 24.16], [4.528, 0.398, 23.736], [3.28, 3.901, 22.152], [-0.079, 7.983, 18.976], [2.336, 0.142, 18.228], [5.999, 3.899, 22.345], [1.816, 7.418, 19.688], [4.527, 7.399, 23.73], [0.332, 6.057, 16.991], [4.527, 3.9, 23.737], [7.115, 2.151, 22.629], [7.388, 5.698, 20.436], [2.295, 5.546, 20.385], [0.75, 3.902, 22.346], [3.689, 2.61, 18.171], [5.236, 4.333, 19.486], [8.527, 7.4, 22.14], [6.0, 0.4, 22.342], [-0.464, 5.597, 20.213], [5.821, 7.587, 18.422], [5.822, 2.277, 19.003], [9.775, 3.902, 23.735], [6.583, 9.487, 18.11], [1.864, 5.653, 22.63], [0.419, 5.654, 24.154], [8.531, 0.405, 22.145], [8.22, 6.707, 18.2], [3.278, 7.399, 22.146], [5.672, 2.148, 24.156], [3.139, 0.538, 19.929], [9.854, 2.213, 19.791], [5.951, 2.838, 17.018], [8.61, 0.744, 20.025], [5.058, 0.268, 18.864], [7.507, 0.922, 18.391], [4.753, 5.572, 17.137], [5.185, 9.397, 16.645], [9.775, 7.401, 23.727], [7.82, 9.186, 20.05], [0.746, 7.402, 22.335], [3.23, 9.149, 24.102], [7.114, 9.15, 22.622], [6.389, 5.578, 18.424], [0.381, 8.862, 15.93], [5.998, 7.401, 22.334], [0.421, 9.148, 24.152], [8.821, 7.186, 20.068], [8.479, 9.152, 24.097], [3.228, 5.654, 24.107], [2.786, 1.723, 12.849], [1.301, 8.589, 13.646], [10.321, 1.308, 13.627], [2.742, 7.838, 15.587], [1.939, 5.76, 12.622], [9.058, 10.373, 15.025], [8.066, 1.572, 15.54], [0.711, 5.189, 14.728], [0.572, 4.736, 16.285], [1.546, 10.603, 12.739], [2.27, 10.283, 15.111], [2.958, 4.212, 14.251], [6.021, 7.134, 15.349], [1.71, 8.842, 15.085], [1.829, 4.079, 16.756], [3.002, 7.571, 18.253], [8.273, 9.248, 16.938], [7.224, 6.261, 15.138], [3.995, 3.748, 16.221], [0.86, 3.601, 12.844], [7.171, 5.071, 16.158], [7.149, 5.573, 13.752], [3.727, 0.546, 16.741], [9.854, 3.83, 16.351], [1.693, 4.63, 13.615]]}, "notes_on_the_results": {"known_limit": "The melt's height was fixed by an assumed volume for each oxide, mostly near its crystal's, so the added thickness largely repeats that input, and says little about which volumes suit a glass. Also, the blank's own HfO₂ opens about two Si–O–Si bridges a cell, and leaves about four more oxygens on one Si, so a gain in bridges against the blank needn't mean that a layer makes any. "}, "run_times": ["melt and quench of 2 cells with the learned potential PET-MAD, 64 runs (168 atoms): 2,067 to 4,628 s each on 4 vCPUs (AMD EPYC, Intel Xeon).", "r²SCAN relaxation, 128 runs (168 atoms): 126 to 1,154 s each on 16 vCPUs (AMD EPYC, Intel Xeon).", "HSE06 single point, 4 runs (168 atoms): 426 to 1,003 s each on 16 vCPUs (AMD EPYC, Intel Xeon)."]}